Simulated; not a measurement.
{"series": "Ions by the loss of OSiH3 from Zn(OSiH3)X, in the gas", "what_changes": "the ligand X", "about": "These values are gathered from the members' own records, and the series may have further members that aren't given here. A pair of members is compared in the methods that have both. The methods disagree on it if two put it in opposite orders, each by more than any stated margin, and it's otherwise too close to tell if one is within that margin. Signs are counted likewise. A percentage is null where the mean size is within the margin. Agreement between methods doesn't show that they're right.", "quantities": [{"quantity": "the threshold at 0 K of dissociative attachment, with the electron on what is lost, in eV", "methods_and_checks": ["A threshold is the least energy that an electron has to bring for the parts at rest, with no barrier or resonance calculated, and a negative one means that the step gives out energy. Single points in PySCF, in a triple-zeta basis with diffuse functions (quadruple zeta for CCSD(T)), on ωB97X-D3(BJ) structures, with a shared spin–orbit shift and, unless the value is vertical, zero-point energy. A member may never have been made. Each ion has the lowest form that any start reached. Other isomers weren't searched for, and may lie lower. Thresholds of attachment aren't checked against measurements."], "members": [{"member": "e⁻ + ZnMe(OSiH3) → ZnMe + SiH3O⁻ (X = Me)", "ωB97M-V": 1.5, "PBE0-D3(BJ)": 1.43, "r²SCAN-D4": 1.41, "B2GP-PLYP-D3(BJ)": 1.55, "CCSD(T)": 1.64}, {"member": "e⁻ + ZnEt(OSiH3) → ZnEt + SiH3O⁻ (X = Et)", "ωB97M-V": 1.44, "PBE0-D3(BJ)": 1.37, "r²SCAN-D4": 1.34, "B2GP-PLYP-D3(BJ)": 1.48, "CCSD(T)": 1.57}, {"member": "e⁻ + ZnCl(OSiH3) → ZnCl + SiH3O⁻ (X = Cl)", "ωB97M-V": 1.18, "PBE0-D3(BJ)": 1.12, "r²SCAN-D4": 1.09, "B2GP-PLYP-D3(BJ)": 1.23, "CCSD(T)": 1.35}], "agreement": {"margin": 0.05, "all methods": {"on_each_member's_sign": {"agree": 3, "disagree": 0}, "on_each_pair's_order": {"agree": 3, "disagree": 0}}, "PBE0-D3(BJ) against ωB97M-V": {"on_each_member's_sign": {"agree": 3, "disagree": 0}, "on_each_pair's_order": {"agree": 3, "disagree": 0}, "mean_difference": -0.0667, "mean_absolute_difference_as_percent_of_the_mean_size": 4.9, "mean_absolute_difference_in_changes_between_members_as_percent_of_their_mean_size": 3.1}, "r²SCAN-D4 against ωB97M-V": {"on_each_member's_sign": {"agree": 3, "disagree": 0}, "on_each_pair's_order": {"agree": 3, "disagree": 0}, "mean_difference": -0.0933, "mean_absolute_difference_as_percent_of_the_mean_size": 6.8, "mean_absolute_difference_in_changes_between_members_as_percent_of_their_mean_size": 3.1}, "B2GP-PLYP-D3(BJ) against ωB97M-V": {"on_each_member's_sign": {"agree": 3, "disagree": 0}, "on_each_pair's_order": {"agree": 3, "disagree": 0}, "mean_difference": 0.0467, "mean_absolute_difference_as_percent_of_the_mean_size": 3.4, "mean_absolute_difference_in_changes_between_members_as_percent_of_their_mean_size": 3.1}, "CCSD(T) against ωB97M-V": {"on_each_member's_sign": {"agree": 3, "disagree": 0}, "on_each_pair's_order": {"agree": 3, "disagree": 0}, "mean_difference": 0.147, "mean_absolute_difference_as_percent_of_the_mean_size": 10.7, "mean_absolute_difference_in_changes_between_members_as_percent_of_their_mean_size": 12.5}}}, {"quantity": "the threshold at 0 K of dissociative ionisation, in eV", "methods_and_checks": ["A threshold is the least energy that an electron has to bring for the parts at rest, with no barrier or resonance calculated, and a negative one means that the step gives out energy. Single points in PySCF, in a triple-zeta basis with diffuse functions (quadruple zeta for CCSD(T)), on ωB97X-D3(BJ) structures, with a shared spin–orbit shift and, unless the value is vertical, zero-point energy. A member may never have been made. Each ion has the lowest form that any start reached. Other isomers weren't searched for, and may lie lower. The check that follows covers only the members that are marked as within it. On 16 measured thresholds of dissociative ionisation (of halomethanes, three hydrides and three carbonyls), ωB97M-V is off by a mean of 0.25 eV (2.1%), which passes the limit of 3% that was set beforehand, as do its trends."], "members": [{"member": "e⁻ + ZnMe(OSiH3) → ZnMe⁺ + SiH3O + 2 e⁻ (X = Me)", "ωB97M-V": 11.91, "PBE0-D3(BJ)": 11.79, "r²SCAN-D4": 11.94, "B2GP-PLYP-D3(BJ)": 11.99, "CCSD(T)": 12.14}, {"member": "e⁻ + ZnEt(OSiH3) → ZnEt⁺ + SiH3O + 2 e⁻ (X = Et)", "ωB97M-V": 11.58, "PBE0-D3(BJ)": 11.41, "r²SCAN-D4": 11.52, "B2GP-PLYP-D3(BJ)": 11.62, "CCSD(T)": 11.8}, {"member": "e⁻ + ZnCl(OSiH3) → ZnCl⁺ + SiH3O + 2 e⁻ (X = Cl)", "ωB97M-V": 13.22, "PBE0-D3(BJ)": 13.14, "r²SCAN-D4": 13.31, "B2GP-PLYP-D3(BJ)": 13.36, "CCSD(T)": 13.48}], "agreement": {"margin": 0.05, "all methods": {"on_each_member's_sign": {"agree": 3, "disagree": 0}, "on_each_pair's_order": {"agree": 3, "disagree": 0}}, "PBE0-D3(BJ) against ωB97M-V": {"on_each_member's_sign": {"agree": 3, "disagree": 0}, "on_each_pair's_order": {"agree": 3, "disagree": 0}, "mean_difference": -0.123, "mean_absolute_difference_as_percent_of_the_mean_size": 1.0, "mean_absolute_difference_in_changes_between_members_as_percent_of_their_mean_size": 5.5}, "r²SCAN-D4 against ωB97M-V": {"on_each_member's_sign": {"agree": 3, "disagree": 0}, "on_each_pair's_order": {"agree": 3, "disagree": 0}, "mean_difference": 0.02, "mean_absolute_difference_as_percent_of_the_mean_size": 0.5, "mean_absolute_difference_in_changes_between_members_as_percent_of_their_mean_size": 9.1}, "B2GP-PLYP-D3(BJ) against ωB97M-V": {"on_each_member's_sign": {"agree": 3, "disagree": 0}, "on_each_pair's_order": {"agree": 3, "disagree": 0}, "mean_difference": 0.0867, "mean_absolute_difference_as_percent_of_the_mean_size": 0.7, "mean_absolute_difference_in_changes_between_members_as_percent_of_their_mean_size": 6.1}, "CCSD(T) against ωB97M-V": {"on_each_member's_sign": {"agree": 3, "disagree": 0}, "on_each_pair's_order": {"agree": 3, "disagree": 0}, "mean_difference": 0.237, "mean_absolute_difference_as_percent_of_the_mean_size": 1.9, "mean_absolute_difference_in_changes_between_members_as_percent_of_their_mean_size": 2.4}}}, {"quantity": "the threshold at 0 K of dissociative attachment, with the electron on what remains, in eV", "methods_and_checks": ["A threshold is the least energy that an electron has to bring for the parts at rest, with no barrier or resonance calculated, and a negative one means that the step gives out energy. Single points in PySCF, in a triple-zeta basis with diffuse functions (quadruple zeta for CCSD(T)), on ωB97X-D3(BJ) structures, with a shared spin–orbit shift and, unless the value is vertical, zero-point energy. A member may never have been made. Each ion has the lowest form that any start reached. Other isomers weren't searched for, and may lie lower. Thresholds of attachment aren't checked against measurements."], "members": [{"member": "e⁻ + ZnMe(OSiH3) → ZnMe⁻ + SiH3O (X = Me)", "ωB97M-V": 3.85, "PBE0-D3(BJ)": 3.74, "r²SCAN-D4": 3.77, "B2GP-PLYP-D3(BJ)": 3.99, "CCSD(T)": 4.05}, {"member": "e⁻ + ZnEt(OSiH3) → ZnEt⁻ + SiH3O (X = Et)", "ωB97M-V": 3.82, "PBE0-D3(BJ)": 3.72, "r²SCAN-D4": 3.75, "B2GP-PLYP-D3(BJ)": 3.97, "CCSD(T)": 4.02}, {"member": "e⁻ + ZnCl(OSiH3) → ZnCl⁻ + SiH3O (X = Cl)", "ωB97M-V": 2.19, "PBE0-D3(BJ)": 2.11, "r²SCAN-D4": 2.13, "B2GP-PLYP-D3(BJ)": 2.34, "CCSD(T)": 2.47}], "agreement": {"margin": 0.05, "all methods": {"on_each_member's_sign": {"agree": 3, "disagree": 0}, "on_each_pair's_order": {"agree": 2, "disagree": 0, "too_close_to_tell": 1}}, "PBE0-D3(BJ) against ωB97M-V": {"on_each_member's_sign": {"agree": 3, "disagree": 0}, "on_each_pair's_order": {"agree": 2, "disagree": 0, "too_close_to_tell": 1}, "mean_difference": -0.0967, "mean_absolute_difference_as_percent_of_the_mean_size": 2.9, "mean_absolute_difference_in_changes_between_members_as_percent_of_their_mean_size": 1.8}, "r²SCAN-D4 against ωB97M-V": {"on_each_member's_sign": {"agree": 3, "disagree": 0}, "on_each_pair's_order": {"agree": 2, "disagree": 0, "too_close_to_tell": 1}, "mean_difference": -0.07, "mean_absolute_difference_as_percent_of_the_mean_size": 2.1, "mean_absolute_difference_in_changes_between_members_as_percent_of_their_mean_size": 1.2}, "B2GP-PLYP-D3(BJ) against ωB97M-V": {"on_each_member's_sign": {"agree": 3, "disagree": 0}, "on_each_pair's_order": {"agree": 2, "disagree": 0, "too_close_to_tell": 1}, "mean_difference": 0.147, "mean_absolute_difference_as_percent_of_the_mean_size": 4.5, "mean_absolute_difference_in_changes_between_members_as_percent_of_their_mean_size": 0.6}, "CCSD(T) against ωB97M-V": {"on_each_member's_sign": {"agree": 3, "disagree": 0}, "on_each_pair's_order": {"agree": 2, "disagree": 0, "too_close_to_tell": 1}, "mean_difference": 0.227, "mean_absolute_difference_as_percent_of_the_mean_size": 6.9, "mean_absolute_difference_in_changes_between_members_as_percent_of_their_mean_size": 4.8}}}]}